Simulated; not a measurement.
{"formula": "SbO2(OH)", "space_group": "Fdd2", "property": "relaxed structure and formation energy", "method": {"name": "r²SCAN", "program": "dft", "known_error": "On oxides and halides in our tests, it missed measured formation enthalpies by 0.07 eV per atom and volumes by 1% on average. Its competing phases and elements may have used any of our builds. Put on one zero, their energies agreed within 0.13 meV per atom in nine of ten, but about one magnetic run in fifty ended in another state."}, "notes": ["A learned potential took the relaxation's first steps, and DFT finished it. No distortion of lower symmetry was looked for, except any that an order of spins or orbitals brings, so the crystal may be unstable against one.", "The values with spin–orbit coupling rest on a further run, with no atom moved. All the others leave it out.", "The hull is built from a list of measured and predicted phases of these elements, in the same method. Most of those were relaxed by a learned potential and then loosely by DFT, which in a few left the potential's cell as it was.", "The formation energy leaves out zero-point energy, which matters with so much hydrogen.", "A label such as O1 counts that element's sites, in the structure's order.", "The formation energy is relative to rhombohedral Sb, O₂ molecules and H₂ molecules.", "The relaxed crystal is itself among the listed phases, one from the Materials Project.", "The gap in r²SCAN is typically 20 to 30% too narrow, by our tests."], "structure": {"cell": {"a": 9.899, "b": 10.651, "c": 10.633}, "sites": [["Sb", "16b", 0.1246, 0.1249, 0], ["O", "8a", 0, 0, 0.0589], ["O", "8a", 0, 0, 0.6858], ["O", "16b", 0.0048, 0.3133, 0.3781], ["O", "16b", 0.0361, 0.2549, 0.1206], ["H", "16b", 0.0326, 0.1996, 0.5741]], "relaxed_in": "r²SCAN", "before_relaxation": {"source": "a calculated one from the Materials Project", "space_group": "Fdd2", "cell": {"a": 9.926, "b": 10.623, "c": 10.605}, "sites": [["Sb", "16b", 0.1247, 0.1249, 0], ["O", "8a", 0, 0, 0.0595], ["O", "8a", 0, 0, 0.6848], ["O", "16b", 0.0049, 0.3122, 0.3782], ["O", "16b", 0.037, 0.2555, 0.1198], ["H", "16b", 0.0316, 0.1985, 0.5728]]}}, "values": {"formation_energy_eV_per_atom": -1.279, "energy_above_hull_meV_per_atom": 25, "cohesive_energy_eV_per_atom": 3.96, "band_gap_eV": 2.16, "gap_is_direct": true, "least_direct_gap_eV": 2.16, "density_g_per_cm3": 4.05, "volume_Å3_per_atom": 14.01, "magnetic_order": "none", "formation_energy_with_spin_orbit_eV_per_atom": -1.271, "band_gap_with_spin_orbit_eV": 2.17, "least_direct_gap_with_spin_orbit_eV": 2.17, "dimensions_of_bonding": 3, "is_polar": true, "nearest_neighbours_Å": {"O–H": 0.97, "Sb–O": 1.92}, "neighbours": {"Sb": "6 O at 1.92 to 2.08 Å [SbO₆ octahedron, angles 85 to 95°]", "O1": "2 Sb at 1.92 Å (142° apart)", "O2": "2 Sb at 1.94 Å (139° apart)", "O3": "2 Sb at 1.93 and 1.94 Å (140° apart)", "O4": "1 H at 0.97 Å and 2 Sb at 2.08 Å (Sb–O–Sb 130°)", "H": "1 O at 0.97 Å"}, "shortest_distances_of_other_pairs_Å": {"Sb–Sb": 3.63}, "lowest_mixture_of_other_formulas": [{"formula": "Sb2O5", "space_group": "C2/c", "share_of_atoms": 0.7, "formation_energy_eV_per_atom": -1.415}, {"formula": "H2O", "space_group": "Cmc2_1", "share_of_atoms": 0.3, "formation_energy_eV_per_atom": -1.045, "structure_is_from": "the Materials Project"}], "energy_above_that_mixture_meV_per_atom": 25}, "notes_on_the_results": {"notes": ["Through its 6 O, Sb shares corners with 6 Sb (Sb–O–Sb 130 to 142°).", "An estimate puts this formula's other structure higher. It rests on a stored DFT result in the DFT code's r²SCAN+D4, shifted by a fit to the scale of the DFT code's r²SCAN. Only the shift depends on a structure that a learned potential relaxed. The nearest is in space group I4_1/amd, and is estimated to lie about 15 meV per atom higher.", "No moments survive from a start with parallel spins.", "The band gap is direct, at Γ. The valence bands are as high at a point near k = (0, 0.66, 0.66), to within 0.01 eV. Here k is in the reciprocal axes of the conventional cell."]}, "run_times": {"relaxation_and_ground_state": ["The learned potential PET-MAD, first guess at the structure, which DFT may not use (20 atoms): 13 s on 4 vCPUs (Intel Xeon).", "r²SCAN single point, 3 runs (20 atoms): from 9 s (5×5×5 k-mesh) to 19 s (45 k-points, spin-polarised) on 4 vCPUs, summing to 45 s.", "r²SCAN relaxation (20 atoms, 45 k-points, 6 steps): 23 s on 4 vCPUs (Intel Xeon 6975P-C).", "r²SCAN single point with band energies, 2 runs (20 atoms, 45 k-points): 15 s (bands at 14 k-points) and 26 s (bands at 46 k-points) on 4 vCPUs (Intel Xeon).", "r²SCAN+SOC single point with band energies (20 atoms, 3×3×3 k-mesh, bands at 9 k-points): 42 s on 4 vCPUs (Intel Xeon 6975P-C).", "Together these used 11 vCPU-minutes."]}}